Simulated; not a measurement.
{"material": "amorphous Ti₆₁La₃₉ oxide", "nominal_atomic_percent": {"La": 13.9, "O": 64.35, "Ti": 21.75}, "how_its_cells_were_made": "The learned potential PET-MAD-S 1.6 cooled 6 melts of about 101 atoms (starting temperature 3500 to 3900 K) at 77 to 230 K/ps, with its pressure corrected to DFT's, to 45% of their starting temperature, and then to 300 K in a few ps. VASP, in r²SCAN+rVV10 without spin, then relaxed each glass's atoms and volume at 0 K. Springs kept the hot anions from pairing. So fast a quench leaves more disorder than a real glass has, and the composition may really crystallise or unmix.", "cell": "Number 5 of 6. One cell's values scatter about the glass's.", "atoms_in_the_cell": {"La": 14, "O": 65, "Ti": 22}, "structure": {"method": "A learned potential's quench, last relaxed in r²SCAN+rVV10 by our DFT code.", "cubic_cell_side_angstrom": 11.053, "positions_angstrom": {"La": [[8.57, 4.19, 4.92], [1.34, 5.19, 3.13], [0.44, 4.28, 7.28], [4.83, 7.32, 2.03], [8.45, 6.91, 7.75], [3.34, 3.72, 10.14], [0.55, 9.43, 8.62], [9.02, 0.37, 0.57], [4.34, 7.74, 8.99], [5.59, 10.76, 5.84], [9.05, 7.2, 2.03], [9.09, 9.71, 5.07], [1.29, 1.06, 5.54], [8.22, 3.39, 9.51]], "O": [[5.41, 10.45, 10.67], [4.57, 5.72, 10.6], [1.66, 2.34, 0.07], [1.01, 7.65, 10.3], [4.85, 9.79, 2.38], [9.87, 5.25, 8.98], [10.16, 0.17, 6.66], [8.45, 10.04, 9.63], [3.46, 4.1, 3.05], [2.54, 6.67, 1.81], [3.27, 10.5, 4.69], [8.09, 1.67, 5.07], [0.3, 3.2, 2.43], [9.28, 7.47, 10.29], [7.72, 9.38, 0.93], [8.74, 2.29, 2.39], [5.13, 3.9, 5.54], [7.19, 8.4, 6.04], [6.76, 7.02, 0.36], [5.15, 6.44, 7.22], [6.94, 8.14, 3.08], [7.12, 5.7, 6.04], [4.9, 10.4, 8.1], [8.14, 4.57, 0.58], [3.67, 8.38, 0.18], [6.64, 3.38, 3.54], [5.01, 6.26, 4.21], [2.45, 8.05, 7.65], [1.77, 1.98, 8.47], [7.21, 10.71, 3.96], [0.28, 10.39, 4.31], [6.64, 8.51, 8.95], [5.17, 1.21, 3.88], [6.81, 5.23, 8.97], [0.26, 8.07, 1.95], [10.33, 8.25, 6.97], [7.49, 3.33, 7.22], [9.47, 9.79, 2.59], [7.45, 0.26, 7.38], [4.39, 3.95, 8.01], [2.11, 9.8, 1.59], [10.02, 2.62, 11.02], [4.52, 8.57, 5.79], [2.28, 1.41, 3.25], [5.73, 3.23, 0.01], [5.75, 5.17, 1.96], [9.82, 5.71, 6.35], [0.09, 0.47, 1.67], [1.02, 5.62, 5.32], [4.29, 1.54, 9.63], [2.68, 10.39, 9.77], [10.96, 0.22, 9.97], [10.32, 2.74, 5.84], [6.74, 0.79, 1.64], [9.49, 5.03, 2.97], [10.02, 2.34, 8.37], [2.16, 3.3, 5.87], [9.88, 7.56, 4.28], [1.51, 8.14, 5.05], [1.39, 4.98, 9.45], [10.83, 5.36, 0.8], [3.95, 0.91, 1.18], [3.94, 1.33, 6.7], [7.14, 1.18, 10.01], [2.03, 10.5, 7.1]], "Ti": [[6.2, 5.16, 0.21], [0.01, 5.95, 10.19], [3.82, 0.31, 3.17], [6.71, 9.82, 2.45], [3.43, 0.51, 8.42], [3.67, 10.28, 0.27], [5.82, 7.2, 5.68], [6.83, 10.64, 8.95], [2.69, 8.96, 6.06], [9.53, 3.78, 1.53], [3.81, 3.12, 6.48], [6.12, 4.66, 7.33], [9.13, 1.61, 6.75], [0.34, 1.88, 9.72], [7.2, 1.68, 3.39], [5.62, 1.36, 0.15], [1.8, 8.03, 0.9], [7.73, 8.37, 10.46], [10.99, 7.11, 5.59], [0.24, 9.9, 2.62], [1.25, 1.85, 1.79], [5.05, 4.47, 3.65]]}}, "density": {"method": "The volume that VASP's r²SCAN+rVV10 gave after the learned potential's quench.", "known_error": "It was 4% from the measured density (root mean square) in 45 oxide glasses and dense films.", "g_per_cm3": 4.97}, "thermal_conductivity": {"method": "Calculated by the harmonic theory of Allen and Feldman, in r²SCAN+rVV10 without spin, by our plane-wave PAW DFT code. That relaxed the cell's atoms again at its volume, to 0.003 eV/Å, and found its force constants by perturbation theory, at 500 eV and Γ. They were interpolated to 4×4×4 wavevectors, with the long-ranged forces of the Born charges. A mode's diffusivity sums its couplings to the others by the heat flux, and we gave that sum's delta function a Gaussian's standard deviation of 1.1 meV, which is four spacings of the lower half of the modes. The modes have Bose–Einstein statistics, and the structure is frozen at every temperature. Anharmonicity, the long free paths of sound waves, any electrons' heat and a film's interfaces are left out.", "known_error": "It usually reads low, and it failed its check on films. For about 55 bulk oxide glasses at room temperature, it gave a median 0.8 of the measured value, and 0.65 to 1.1 for eight in ten. About a quarter of those were measured as diffusivities, which we multiplied by our own heat capacities. For 19 oxide and nitride films the median was 0.8 too, but that range was 0.5 to 1.6, and it predicted the changes between one laboratory's films no better than assuming none. In–Zn and In–Ga–Zn oxides read 0.45 to 0.75, and no oxide of Hf or Zr could be checked. Other temperatures are nearly unchecked, and the cold values can be much lower still, as Si₃N₄'s was at 100 K.", "at_300_k_w_per_m_k": 0.893, "along_x_y_and_z_at_300_k_w_per_m_k": [0.868, 0.899, 0.911], "by_temperature_w_per_m_k": {"100 K": 0.431, "150 K": 0.609, "200 K": 0.738, "250 K": 0.828, "300 K": 0.893, "400 K": 0.973, "500 K": 1.02, "600 K": 1.04}}, "dielectric_response": {"method": "Perturbation theory in r²SCAN+rVV10 by our DFT code, on a shifted 2×2×2 mesh, with the ions' part from the harmonic modes at Γ. One soft mode can dominate that part in a cell.", "known_error": "These weren't themselves checked against measurements. In 356 oxide cells both constants were a median 2% above those of a method in VASP, whose static constant erred by about 25% against measured oxides. That one was 1.6 to 1.8 times too high for five of nine films with much La or Zr, and only 0.4 to 0.6 of the four highest measured constants, those of Nb₂O₅, SrTa₂O₆, LaLuO₃ and a bismuth borate.", "electronic_dielectric_constant": 4.73, "static_dielectric_constant": 33.9, "mean_born_charges_e": {"La": 4.33, "O": -2.57, "Ti": 4.83}}, "notes_on_the_results": {"remarks": ["1 of the 6 melts showed Bragg peaks at first, and ended amorphous only when cooled again, faster."]}, "run_times": ["r²SCAN+rVV10 relaxation, perturbation theory with a field and Allen–Feldman sums in our DFT code (101 atoms): 580 s on 16 vCPUs (AMD EPYC)."]}